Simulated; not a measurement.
{"series": "Guests put into the same voids of amorphous NbN, in which only the guest changes", "guest": "Nb", "host": "amorphous NbN", "what": "One extra Nb atom, put in turn into each cell's roomiest void and the roomiest that lies 4.5 Å or more from that, and the lowest way that was found out of the place in which it comes to rest. That can be the site of a host atom, which it has pushed away. These are single hops, often uphill or with neighbours moving too, and not a path across the film.", "method": "Plane-wave PAW DFT in our DFT code, in neutral cells at the host's own lattice, with a Gaussian smearing of 0.1 eV and no vibrational terms. r²SCAN relaxed the atoms to about 0.025 eV/Å, and ran climbing-image elastic bands to 0.06, at the one k-point (¼, ¼, ¼) and without the program's default test that a top has only one unstable direction. Its energies are single points with a search for lower electronic states, on a shifted 2×2×2 mesh, with a smooth cutoff centred on 510 eV, and are extrapolated to no smearing. PBEsol and RPBE have the same structures, scaled to the host's volume in that functional, with no relaxation or search of their own, so a very low barrier can come out negative. They start from r²SCAN's state, or for a foreign guest from V to Ni afresh, with a moment on it.", "search": "The learned potential PET-MAD-S 1.6 let the guest fall, up to six times, to any lower state that it found within 2 Å or behind a barrier under 0.3 eV. It then pulled it in up to 16 directions until it rested in a well 2 Å or more away, and relaxed up to six of those paths. r²SCAN ran up to four of the lowest. From r²SCAN's start, another learned potential then made bands to up to 32 points around the guest, and r²SCAN ran up to three of the lowest. Where r²SCAN met a lower start, both searches proposed again from there, for up to six rounds in all. r²SCAN's lowest band from the last start that moves the guest 1.8 Å or more is given, with any that ends in a well preferred. In 1 of the voids a like guest's result pointed to a much lower path or site, so its path, or its whole structure with this guest in its place, was tried too, with more rounds from any lower start. ", "definitions": "The solution energy is the cell's with the guest, less the host's and that of an atom of the guest's element. Where the host relaxed to a lower state once the guest was taken out, that state is the reference (host_settled_by_eV). The barrier is the path's top over its start, and the top over the element is the sum of those two. Any settling of the glass along the path counts in its top and end. Where the guest's resting place includes the chief moves of a still lower state, which the same cell reached once a guest was taken out in another run, that one is the reference (host_settled_in_another_run_by_eV). An element's reference is its crystal, relaxed in each functional: body-centred cubic Nb. A rate is (kT/h) exp(−barrier/kT), with that prefactor assumed, for a guest that is already at the start. It ignores the hop back, and so is no rate of diffusion. Neighbours lie within 0.45 Å of the sum of the two covalent radii. Charges and volumes are Bader's, and are null where the program warned of unstable basins at or beside the guest, and for Be, whose charges proved erratic. Moments are Hirshfeld's, and in a host that is otherwise no magnet a small one on the cell alone may be an artefact. atoms_near lists those within 3.6 Å of the guest, by their x, y and z from it in Å. band is at the one k-point, and gives each image's distance of the guest from its start in Å, and its energy in eV. Of the other bands, an unfinished one was usually stopped as too high, so its top is no saddle, and one to no well ends under 0.05 eV below its top. band's_warnings are the program's own codes. estimated_change_at_a_relaxed_volume_eV comes from the pressures and the bulk modulus, and isn't included in any value.", "lab_check": "This missed its check. It rests on three loose measurements of Cu's activation energy, with a mark of 25% on average. The last probably includes the energy of solution, and our mean top over the element is 58% under it. We found no value that we could use for amorphous Ta–N, Ta–Si–N, Ti–Si–N, W–N or a carbide. In 32 scored cases in metallic glasses the same barrier was on average 53% off, and too low in all. So these single hops' barriers and rates shouldn't be taken for those of long-range diffusion. No solution energy was checked.", "known_errors": "Sites differ, so in nitrides and carbides a case's mean solution energy has a standard error of about 0.24 eV (34% of its typical size), and its mean barrier one of 0.23 eV (18%). In other hosts those are 0.16 eV (26%) and 0.18 eV (16%). A missed path leaves a barrier too high, and a missed site leaves a solution energy too high and usually its barrier too low. A settling of the glass that no run exposed counts as binding, and leaves a solution energy too low. The later rounds of the search lowered the first round's top by over 0.1 eV in 161 of 791 voids. In 5% of hops the motion across the top is chiefly the host's, so the barrier of the guest's own step may differ. In 15 cases, a search twice as hard from another seed moved 90 solution energies by a mean of 0.24 eV (31% of their mean size): 22 down and 14 up by over 0.1 eV, and at worst by 2.0. It moved 88 barriers by a mean of 0.29 eV (22% of their mean size): 22 down and 24 up by over 0.1 eV, and at worst by 2.5. It moved those 15 cases' mean barriers by a mean of 0.16 eV (12% of their mean size). Going from the one k-point to the mesh moved 1309 barriers of voids and vacancies by a mean of 0.05 eV (5% of their mean size), and a 3×3×3 mesh then moved 16 voids' barriers by a mean of 0.02 eV (1% of their mean size). VASP's r²SCAN, on the same structures, differed from 23 barriers by a mean of 0.005 eV (0.5% of their mean size). The test of a top's order left 13 voids' barriers unchanged, 12 of them in metallic glasses. Three more, in trial cells of nitrides, gave no comparison, as the repeat found a lower start. No larger cell was tried.", "the_host": {"cells": "3 periodic cells with no surface, chosen from four or five for a low energy and no strong Bragg peak, though so small a cell can be partly ordered or demixed. Learned potentials quenched them from the melt (NEP89, under 1 GPa, at about 100 K/ps; PET-MAD-S 1.6 at about 200 K/ps), with springs to keep hot anions from pairing. The learned PET-MAD-S 1.6 annealed each briefly and kept whichever of 500 or more local disturbances, swaps of unlike atoms among them, lowered it, and r²SCAN relaxed it to about zero stress. Such a glass can still settle further, and a deposited film can be more porous, less pure or crystalline.", "atoms_in_a_cell": {"N": 56, "Nb": 56}, "in_r²SCAN_without_spin": {"density_g_cm3": 7.47, "one_cell's_rough_bulk_modulus_GPa": 240, "states_at_the_Fermi_level_per_eV_and_atom": 0.36, "mean_Bader_charges_e": {"N": -1.64, "Nb": 1.64}}}, "over_the_voids": {"solution_energy_eV": {"count": 6, "mean": {"r²SCAN": -0.18, "PBEsol": -0.53, "RPBE": 0.07}, "r²SCAN's_range": [-0.79, 0.58], "r²SCAN's_standard_error": 0.21, "methods'_agreement_beyond_0.05_eV": {"on_each_member's_sign": {"agree": 4, "disagree": 1, "too_close_to_tell": 1}, "on_each_pair's_order": {"agree": 13, "disagree": 1, "too_close_to_tell": 1}}}, "barrier_eV": {"count": 6, "mean": {"r²SCAN": 1.99, "PBEsol": 1.96, "RPBE": 1.78}, "r²SCAN's_range": [0.9], "r²SCAN's_standard_error": 0.35, "methods'_agreement_beyond_0.05_eV": {"on_each_member's_sign": {"agree": 6, "disagree": 0}, "on_each_pair's_order": {"agree": 14, "disagree": 1}}}, "top_over_the_element_eV": {"count": 6, "mean": {"r²SCAN": 1.81, "PBEsol": 1.44, "RPBE": 1.85}, "r²SCAN's_range": [1.21], "r²SCAN's_standard_error": 0.28, "methods'_agreement_beyond_0.05_eV": {"on_each_member's_sign": {"agree": 6, "disagree": 0}, "on_each_pair's_order": {"agree": 11, "disagree": 1, "too_close_to_tell": 3}}}}, "voids": [{"cell": 1, "solution_energy_eV": {"r²SCAN": -0.66, "PBEsol": -0.87, "RPBE": -0.38}, "barrier_eV": {"r²SCAN": 2.45, "PBEsol": 2.21, "RPBE": 2.29}, "top_over_the_element_eV": {"r²SCAN": 1.79, "PBEsol": 1.33, "RPBE": 1.91}, "end_over_start_eV": {"r²SCAN": 2.09, "PBEsol": 1.74, "RPBE": 1.92}, "log10_of_the_hop's_rate_per_s": {"100 °C": {"r²SCAN": -20.3, "PBEsol": -16.9, "RPBE": -18.0, "spread": 3.4}, "400 °C": {"r²SCAN": -5.2, "PBEsol": -3.4, "RPBE": -4.0, "spread": 1.8}}, "in_r²SCAN": {"start's_distance_from_the_void_Å": 0.5, "at_the_start": {"neighbours": {"N": {"count": 5, "shortest_Å": 2.06, "mean_Å": 2.19}, "Nb": {"count": 10, "shortest_Å": 2.73, "mean_Å": 3.0}}, "charge_e": 1.28, "volume_Å³": 12.4, "moment_μB": 0.0, "atoms_near": "N 1.40 0.91 1.21; N -2.11 0.07 -0.51; N -0.20 2.00 -0.83; N 0.24 -2.08 -0.62; N -0.20 -1.31 1.98; Nb 1.57 -1.98 1.03; Nb -1.87 2.02 0.59; Nb -0.09 0.78 2.76; Nb 1.20 -1.28 -2.28; Nb 2.88 0.31 -0.21; Nb -1.64 -1.93 -1.42; Nb -1.45 1.00 -2.37; Nb 1.32 1.68 -2.39; Nb -2.97 -0.84 1.19; N -2.22 0.76 2.40; N -0.77 -1.04 -3.15; N -0.32 2.82 1.92; Nb 1.47 3.02 0.75"}, "host_atoms_displaced_over_1_Å_at_the_start": {}, "rise_in_the_cell's_pressure_on_insertion_GPa": 1.38, "estimated_change_at_a_relaxed_volume_eV": {"solution_energy": -0.04, "barrier": -0.01}, "at_the_top": {"neighbours": {"N": {"count": 5, "shortest_Å": 2.05, "mean_Å": 2.24}, "Nb": {"count": 10, "shortest_Å": 2.64, "mean_Å": 3.16}}, "charge_e": 1.38, "volume_Å³": 14.2, "moment_μB": 0.0, "atoms_near": "N 0.23 -1.67 1.16; N 0.48 1.99 0.03; N -0.24 -1.14 -1.72; N 2.31 0.17 0.15; Nb 1.87 -1.32 -1.31; N 0.72 0.83 2.46; Nb -1.01 2.06 1.70; Nb 2.04 1.57 -1.44; Nb -1.99 -1.94 1.02; Nb -2.18 -0.65 -2.25; Nb 2.28 -0.73 2.13; Nb -0.48 -0.85 3.13; Nb 2.06 2.20 1.47; Nb 0.44 -0.11 -3.46"}, "moving_most_across_the_top": "N, 2.0 Å from the guest", "at_the_end": {"neighbours": {"N": {"count": 5, "shortest_Å": 2.1, "mean_Å": 2.24}, "Nb": {"count": 9, "shortest_Å": 2.66, "mean_Å": 3.03}}, "charge_e": 1.25, "volume_Å³": 13.8, "moment_μB": 0.0}, "jump_Å": 2.26, "neighbours_left_behind": 8, "other_atoms_that_moved_over_1_Å": ["N 2.5", "Nb 1.7", "N 1.2"], "band": [[0.0, 0.0], [0.1, 0.55], [0.1, 1.36], [0.1, 0.67], [0.1, 0.69], [0.3, 1.39], [1.0, 1.99], [1.4, 2.19], [1.9, 2.46], [2.1, 2.13], [2.3, 1.99]], "other_bands'_tops_eV": ["2.63 (unfinished)", "4.60 (unfinished)", "5.74 (unfinished)"], "moved_with_spin": false, "rise_in_the_cell's_pressure_from_start_to_top_GPa": 0.19}}, {"cell": 1, "solution_energy_eV": {"PBEsol": -0.42}, "barrier_eV": {"PBEsol": 3.38, "RPBE": 3.03}, "top_over_the_element_eV": {"PBEsol": 2.97, "RPBE": 3.06}, "end_over_start_eV": {"PBEsol": 2.92, "RPBE": 2.68}, "log10_of_the_hop's_rate_per_s": {"100 °C": {"r²SCAN": -29.5, "PBEsol": -32.8, "RPBE": -28.0, "spread": 4.8}, "400 °C": {"r²SCAN": -10.3, "PBEsol": -12.2, "RPBE": -9.5, "spread": 2.7}}, "in_r²SCAN": {"start's_distance_from_the_void_Å": 0.4, "at_the_start": {"neighbours": {"N": {"count": 5, "shortest_Å": 2.04, "mean_Å": 2.18}, "Nb": {"count": 10, "shortest_Å": 2.8, "mean_Å": 2.98}}, "charge_e": 1.36, "volume_Å³": 12.0, "moment_μB": 0.0, "atoms_near": "N 1.08 -1.44 0.96; N -1.47 0.75 -1.27; N 1.20 0.05 -1.80; N -0.37 1.42 1.69; N -0.51 -1.91 -1.28; Nb 0.20 2.07 -1.87; Nb 2.70 0.68 -0.30; Nb -0.92 -2.52 0.94; Nb 1.63 -2.11 -1.10; Nb -1.91 2.16 0.25; Nb 1.27 0.20 2.60; Nb -2.53 -1.03 -1.05; Nb -1.71 -0.05 2.61; N -2.72 -1.27 1.13; Nb 1.01 2.93 0.97; Nb -0.23 -0.66 -3.30; N -0.49 3.47 -0.40; N 2.73 1.67 1.62"}, "host_atoms_displaced_over_1_Å_at_the_start": {}, "rise_in_the_cell's_pressure_on_insertion_GPa": 2.13, "estimated_change_at_a_relaxed_volume_eV": {"solution_energy": -0.08, "barrier": -0.1}, "at_the_top": {"neighbours": {"N": {"count": 5, "shortest_Å": 2.06, "mean_Å": 2.28}, "Nb": {"count": 7, "shortest_Å": 2.66, "mean_Å": 2.96}}, "charge_e": 1.46, "volume_Å³": 13.1, "moment_μB": 0.0, "atoms_near": "N -1.17 -1.41 -0.95; N 0.29 -1.64 1.29; N 0.95 1.98 0.44; N 2.26 -0.63 -0.42; N -0.04 1.20 -2.33; Nb 0.77 -2.38 -0.91; Nb -2.00 0.85 1.64; Nb -0.64 2.67 -0.91; Nb 2.64 0.83 1.23; Nb -1.16 -0.39 -2.81; Nb -3.05 -0.21 -0.79; N 1.15 0.81 2.85; Nb -2.07 -1.96 1.44; N 0.84 -1.47 -2.97; N -1.64 -0.62 3.04"}, "moving_most_across_the_top": "the guest", "at_the_end": {"neighbours": {"N": {"count": 6, "shortest_Å": 2.14, "mean_Å": 2.2}, "Nb": {"count": 9, "shortest_Å": 2.79, "mean_Å": 3.09}}, "charge_e": 1.75, "volume_Å³": 11.8, "moment_μB": 0.0}, "jump_Å": 3.09, "neighbours_left_behind": 10, "other_atoms_that_moved_over_1_Å": ["Nb 2.7", "Nb 1.1"], "band": [[0.0, 0.0], [0.3, 0.34], [0.6, 0.46], [0.8, 1.49], [1.1, 2.81], [1.6, 3.24], [1.9, 3.36], [2.5, 3.3], [2.8, 3.33], [3.0, 3.35], [3.1, 3.01]], "other_bands'_tops_eV": ["3.76", "3.74 (unfinished)", "4.73 (unfinished)", "5.11 (unfinished)"], "moved_with_spin": false, "rise_in_the_cell's_pressure_from_start_to_top_GPa": 1.04}}, {"cell": 2, "solution_energy_eV": {"r²SCAN": -0.79, "PBEsol": -1.37, "RPBE": -0.21}, "barrier_eV": {"r²SCAN": 2.0, "PBEsol": 2.09, "RPBE": 1.6}, "top_over_the_element_eV": {"r²SCAN": 1.21, "PBEsol": 0.72, "RPBE": 1.39}, "end_over_start_eV": {"r²SCAN": 1.43, "PBEsol": 1.47, "RPBE": 1.07}, "log10_of_the_hop's_rate_per_s": {"100 °C": {"r²SCAN": -14.1, "PBEsol": -15.3, "RPBE": -8.7, "spread": 6.6}, "400 °C": {"r²SCAN": -1.8, "PBEsol": -2.5, "RPBE": 1.2, "spread": 3.7}}, "host_settled_in_another_run_by_eV": {"r²SCAN": 0.34}, "in_r²SCAN": {"start's_distance_from_the_void_Å": 0.4, "at_the_start": {"neighbours": {"N": {"count": 6, "shortest_Å": 2.14, "mean_Å": 2.26}, "Nb": {"count": 9, "shortest_Å": 2.85, "mean_Å": 3.13}}, "charge_e": 1.76, "volume_Å³": 12.2, "moment_μB": 0.0, "atoms_near": "N 1.37 -1.39 -0.88; N 1.17 -0.44 1.79; N 0.63 2.07 0.56; N -1.58 -0.86 -1.40; N 0.73 1.00 -2.01; N -1.88 0.30 1.41; Nb 0.12 -1.25 -2.56; Nb -1.22 2.27 1.27; Nb -2.91 0.39 -0.45; N -1.44 -2.39 1.02; Nb 2.57 0.20 -1.51; Nb 2.49 1.21 1.20; Nb 2.38 -1.94 0.83; Nb -0.18 -1.89 2.58; Nb -1.03 1.98 -2.75; Nb 0.89 3.17 -1.31"}, "host_atoms_displaced_over_1_Å_at_the_start": {"Nb": 1}, "rise_in_the_cell's_pressure_on_insertion_GPa": -1.4, "estimated_change_at_a_relaxed_volume_eV": {"solution_energy": -0.02, "barrier": -0.01}, "at_the_top": {"neighbours": {"N": {"count": 3, "shortest_Å": 1.98, "mean_Å": 2.03}, "Nb": {"count": 9, "shortest_Å": 2.73, "mean_Å": 3.2}}, "charge_e": 1.39, "volume_Å³": 14.9, "moment_μB": 0.0, "atoms_near": "N -1.17 -0.99 1.26; N 1.83 0.40 -0.81; N -1.28 0.82 -1.41; Nb 0.56 0.81 -2.54; Nb 0.28 -0.24 2.74; Nb -2.32 -1.28 -0.81; N 1.68 1.23 2.03; N -1.68 1.88 1.48; Nb 2.79 -0.19 0.97; Nb -2.61 2.01 -0.35; Nb 0.64 -2.76 -1.87; N 1.85 -1.46 2.57; Nb -2.94 0.13 1.97"}, "moving_most_across_the_top": "the guest", "at_the_end": {"neighbours": {"N": {"count": 3, "shortest_Å": 2.04, "mean_Å": 2.15}, "Nb": {"count": 9, "shortest_Å": 2.64, "mean_Å": 3.0}}, "charge_e": 1.0, "volume_Å³": 14.7, "moment_μB": 0.0}, "jump_Å": 2.83, "neighbours_left_behind": 11, "other_atoms_that_moved_over_1_Å": [], "band": [[0.0, 0.0], [0.5, 0.12], [0.8, 0.37], [1.2, 1.0], [1.7, 1.99], [2.2, 1.34], [2.5, 1.14], [2.7, 1.02], [2.5, 1.25], [2.5, 1.47], [2.8, 1.42]], "band's_warnings": ["neb_end_point"], "other_bands'_tops_eV": ["2.04", "2.28", "4.18 (unfinished)", "4.77 (unfinished)"], "moved_with_spin": false, "rise_in_the_cell's_pressure_from_start_to_top_GPa": 2.19}}, {"cell": 2, "took_the_site_of_a_host_atom": "Nb", "doubts": ["Some of these results are doubtful; see the notes after them."], "solution_energy_eV": {"r²SCAN": -0.38, "PBEsol": -0.61, "RPBE": -0.21}, "barrier_eV": {"r²SCAN": 2.32, "PBEsol": 2.32, "RPBE": 2.12}, "top_over_the_element_eV": {"r²SCAN": 1.94, "PBEsol": 1.7, "RPBE": 1.91}, "end_over_start_eV": {"r²SCAN": 1.99, "PBEsol": 1.94, "RPBE": 1.79}, "log10_of_the_hop's_rate_per_s": {"100 °C": {"r²SCAN": -18.4, "PBEsol": -18.4, "RPBE": -15.7, "spread": 2.7}, "400 °C": {"r²SCAN": -4.2, "PBEsol": -4.2, "RPBE": -2.7, "spread": 1.5}}, "host_settled_by_eV": {"r²SCAN": 1.02}, "in_r²SCAN": {"start's_distance_from_the_void_Å": 2.3, "at_the_start": {"neighbours": {"N": {"count": 3, "shortest_Å": 2.11, "mean_Å": 2.17}, "Nb": {"count": 11, "shortest_Å": 2.77, "mean_Å": 3.2}}, "charge_e": 0.99, "volume_Å³": 16.0, "moment_μB": 0.0, "atoms_near": "N -1.32 -1.43 -0.81; N -1.09 0.95 1.59; N 1.43 1.72 -0.06; Nb -2.75 0.24 0.10; Nb 0.19 2.22 -1.74; Nb -0.63 -2.69 0.75; Nb 2.75 0.49 -1.20; Nb -1.81 -0.24 -2.44; Nb -0.08 2.90 1.07; Nb 2.48 1.21 1.68; N -0.18 -1.90 2.61; Nb 2.14 -1.62 1.93; N 2.03 -1.11 -2.39; N -1.45 3.06 -0.78"}, "host_atoms_displaced_over_1_Å_at_the_start": {"Nb": 1}, "rise_in_the_cell's_pressure_on_insertion_GPa": 1.37, "estimated_change_at_a_relaxed_volume_eV": {"solution_energy": 0.0, "barrier": -0.06}, "at_the_top": {"neighbours": {"N": {"count": 3, "shortest_Å": 2.01, "mean_Å": 2.11}, "Nb": {"count": 9, "shortest_Å": 2.72, "mean_Å": 3.2}}, "charge_e": 1.28, "volume_Å³": 16.0, "moment_μB": 0.0, "atoms_near": "N 0.27 0.52 1.93; N 0.16 -1.90 -0.89; N -0.11 2.11 -0.63; Nb -1.94 -1.78 -0.70; Nb -0.47 -0.56 -2.66; Nb 1.26 2.36 1.12; N 2.72 1.18 -0.14; N -2.66 1.32 0.62; Nb 1.63 1.86 -1.80; Nb 0.56 -3.15 0.77; Nb -1.84 1.17 2.54; Nb -0.59 -1.16 3.09; N -2.65 -0.67 -2.21"}, "moving_most_across_the_top": "the guest", "at_the_end": {"neighbours": {"N": {"count": 4, "shortest_Å": 2.02, "mean_Å": 2.22}, "Nb": {"count": 10, "shortest_Å": 2.79, "mean_Å": 3.18}}, "charge_e": 1.31, "volume_Å³": 14.7, "moment_μB": 0.0}, "jump_Å": 2.09, "neighbours_left_behind": 6, "other_atoms_that_moved_over_1_Å": ["Nb 1.9", "N 1.2"], "band": [[0.0, 0.0], [0.0, 0.26], [0.1, 0.12], [0.1, 0.25], [0.2, 1.06], [0.2, 1.1], [0.2, 1.14], [0.3, 1.38], [0.8, 2.06], [1.4, 2.23], [2.1, 1.81]], "other_bands'_tops_eV": ["2.47", "3.14", "3.14", "3.14", "3.16", "3.43 (unfinished)", "3.49 (unfinished)", "3.70 (unfinished)"], "moved_with_spin": false, "rise_in_the_cell's_pressure_from_start_to_top_GPa": 1.25}, "notes_on_the_results": {"doubts": ["The host settled by 1.0 eV around this guest, so its cell is no longer quite the one that other guests met."]}}, {"cell": 3, "solution_energy_eV": {"r²SCAN": 0.58, "PBEsol": 0.19, "RPBE": 0.69}, "barrier_eV": {"r²SCAN": 0.9, "PBEsol": 0.73, "RPBE": 0.73}, "top_over_the_element_eV": {"r²SCAN": 1.48, "PBEsol": 0.92, "RPBE": 1.43}, "end_over_start_eV": {"r²SCAN": -0.31, "PBEsol": -0.13, "RPBE": -0.31}, "log10_of_the_hop's_rate_per_s": {"100 °C": {"r²SCAN": 0.7, "PBEsol": 3.0, "RPBE": 3.0, "spread": 2.3}, "400 °C": {"r²SCAN": 6.4, "PBEsol": 7.7, "RPBE": 7.7, "spread": 1.3}}, "in_r²SCAN": {"start's_distance_from_the_void_Å": 0.2, "at_the_start": {"neighbours": {"N": {"count": 6, "shortest_Å": 2.14, "mean_Å": 2.25}, "Nb": {"count": 9, "shortest_Å": 2.69, "mean_Å": 3.04}}, "charge_e": 1.58, "volume_Å³": 11.5, "moment_μB": 0.0, "atoms_near": "N 1.58 1.18 0.85; N 1.48 -1.57 0.21; N -1.45 1.66 0.46; N -1.64 -0.94 1.26; N 1.12 0.68 -1.85; N -1.22 -1.58 -1.28; Nb -2.65 -0.06 -0.47; Nb 0.35 -1.83 1.96; Nb 2.78 0.00 -0.63; Nb -0.52 -0.38 -2.85; Nb 0.48 2.83 0.65; Nb -1.35 0.75 2.51; N -1.86 1.15 -2.18; Nb 0.81 -2.79 -1.31; N 0.35 -0.26 3.29; Nb -1.92 -2.87 0.19; N 0.48 3.23 -1.33"}, "host_atoms_displaced_over_1_Å_at_the_start": {}, "rise_in_the_cell's_pressure_on_insertion_GPa": 1.43, "estimated_change_at_a_relaxed_volume_eV": {"solution_energy": -0.04, "barrier": -0.02}, "at_the_top": {"neighbours": {"N": {"count": 5, "shortest_Å": 1.98, "mean_Å": 2.23}, "Nb": {"count": 9, "shortest_Å": 2.87, "mean_Å": 3.27}}, "charge_e": 1.82, "volume_Å³": 13.8, "moment_μB": 0.0, "atoms_near": "N -0.20 -0.25 -1.95; N -0.18 1.65 1.25; N -0.43 -2.07 0.17; N 1.76 1.20 -0.59; N -1.22 2.16 -1.22; N 2.28 -1.70 0.39; Nb 1.12 -2.06 -1.66; Nb 1.81 1.79 1.47; N 1.30 -0.20 2.69; Nb 0.62 1.82 -2.32; Nb -2.07 2.19 0.69; Nb -0.52 0.87 3.11; Nb -1.57 -2.34 1.86; Nb 3.46 -0.20 -0.56"}, "moving_most_across_the_top": "the guest", "at_the_end": {"neighbours": {"N": {"count": 6, "shortest_Å": 1.98, "mean_Å": 2.18}, "Nb": {"count": 9, "shortest_Å": 2.76, "mean_Å": 3.26}}, "charge_e": 2.07, "volume_Å³": 10.9, "moment_μB": 0.0}, "jump_Å": 2.56, "neighbours_left_behind": 8, "other_atoms_that_moved_over_1_Å": ["Nb 2.0"], "band": [[0.0, 0.0], [0.1, 0.17], [0.2, 0.79], [0.2, 0.53], [0.4, 0.43], [0.9, 0.39], [1.5, 0.45], [1.8, 0.53], [2.0, 0.84], [2.6, -0.02], [2.6, -0.35]], "other_bands'_tops_eV": ["0.99 (unfinished)", "1.11 (unfinished)", "2.84 (unfinished)"], "moved_with_spin": false, "rise_in_the_cell's_pressure_from_start_to_top_GPa": 0.32}}, {"cell": 3, "doubts": ["Some of these results are doubtful; see the notes after them."], "solution_energy_eV": {"r²SCAN": 0.19, "PBEsol": -0.07, "RPBE": 0.47}, "barrier_eV": {"r²SCAN": 1.12, "PBEsol": 1.05, "RPBE": 0.94}, "top_over_the_element_eV": {"r²SCAN": 1.31, "PBEsol": 0.97, "RPBE": 1.41}, "end_over_start_eV": {"r²SCAN": 0.47, "PBEsol": 0.54, "RPBE": 0.43}, "log10_of_the_hop's_rate_per_s": {"100 °C": {"r²SCAN": -2.2, "PBEsol": -1.3, "RPBE": 0.1, "spread": 2.3}, "400 °C": {"r²SCAN": 4.8, "PBEsol": 5.3, "RPBE": 6.1, "spread": 1.3}}, "in_r²SCAN": {"start's_distance_from_the_void_Å": 0.5, "at_the_start": {"neighbours": {"N": {"count": 6, "shortest_Å": 2.14, "mean_Å": 2.25}, "Nb": {"count": 10, "shortest_Å": 2.77, "mean_Å": 2.96}}, "charge_e": 1.35, "volume_Å³": 11.8, "moment_μB": 0.0, "atoms_near": "N 1.05 -0.34 -1.83; N 0.50 1.28 1.71; N -0.19 -2.17 -0.29; N -1.93 0.40 1.03; N 0.38 2.04 -0.89; N -1.78 -0.45 -1.71; Nb -2.25 -1.59 0.19; Nb -0.54 1.05 -2.50; Nb -0.94 2.53 0.63; Nb 2.39 1.13 -0.83; Nb 2.12 -1.91 -0.65; Nb 2.31 -0.04 1.80; Nb -0.39 -0.07 2.93; Nb 0.27 -2.60 1.66; Nb -0.34 -2.05 -2.47; N -1.54 -1.82 2.34; Nb -3.15 1.02 -0.66"}, "host_atoms_displaced_over_1_Å_at_the_start": {"N": 1, "Nb": 1}, "rise_in_the_cell's_pressure_on_insertion_GPa": 0.58, "estimated_change_at_a_relaxed_volume_eV": {"solution_energy": -0.01, "barrier": -0.07}, "at_the_top": {"neighbours": {"N": {"count": 4, "shortest_Å": 2.02, "mean_Å": 2.11}, "Nb": {"count": 9, "shortest_Å": 2.68, "mean_Å": 3.03}}, "charge_e": 1.33, "volume_Å³": 13.3, "moment_μB": 0.0, "atoms_near": "N -1.17 -1.58 -0.45; N 0.34 0.71 -1.92; N 0.53 -0.41 2.05; N 0.02 2.03 0.85; Nb 2.45 -0.18 -1.07; Nb -1.10 1.02 2.46; Nb 1.77 1.31 1.91; Nb 1.32 2.47 -0.91; Nb -2.92 -0.43 0.10; Nb -1.05 -1.06 -2.58; N -2.44 0.54 -1.90; Nb -0.73 -2.10 2.23; Nb 2.36 -1.46 1.53; N -2.31 -0.78 2.13; N -2.89 1.61 1.04; N 1.01 -3.04 1.45; Nb -1.24 2.03 -2.68"}, "moving_most_across_the_top": "Nb, 4.0 Å from the guest", "at_the_end": {"neighbours": {"N": {"count": 4, "shortest_Å": 2.02, "mean_Å": 2.14}, "Nb": {"count": 9, "shortest_Å": 2.56, "mean_Å": 3.05}}, "charge_e": 1.29, "volume_Å³": 14.1, "moment_μB": 0.0}, "jump_Å": 1.93, "neighbours_left_behind": 7, "other_atoms_that_moved_over_1_Å": ["Nb 1.4", "Nb 1.4", "Nb 1.3", "N 1.1", "N 1.1"], "band": [[0.0, 0.0], [0.2, 0.42], [0.6, 0.81], [0.6, 0.68], [1.2, 0.52], [1.2, 0.58], [1.1, -0.1], [1.2, 1.15], [1.2, 1.07], [1.2, 0.91], [1.9, 0.49]], "band's_warnings": ["neb_end_point"], "other_bands'_tops_eV": ["2.03", "2.10", "2.49 (unfinished)", "2.67 (unfinished)", "2.79 (unfinished)", "3.05 (unfinished)"], "moved_with_spin": false, "rise_in_the_cell's_pressure_from_start_to_top_GPa": 1.35}, "notes_on_the_results": {"doubts": ["The motion across the top is chiefly that of other atoms, so the barrier of the hopping atom's own step may differ."]}}], "run_times": ["a search for paths on the learned potential PET-MAD-S 1.6 (113 atoms): 6,076 s on 16 vCPUs (AMD EPYC).", "r²SCAN relaxations and elastic bands in our DFT code, for a guest in a void, 19 runs (113 atoms): 28 to 159 s each on one H100.", "searches for saddles and their ends with a learned potential, and not DFT, 8 runs (113 atoms): 31 to 145 s each on one shared H100.", "searches for lower electronic states, and single points in r²SCAN, PBEsol and RPBE, in our DFT code, 7 runs (112 to 113 atoms): 28 to 82 s each on one H100.", "a search for paths on the learned potential PET-MAD-S 1.6, 3 runs (113 atoms): 1,318 to 4,299 s each on 4 vCPUs (AMD EPYC, Intel Xeon).", "r²SCAN relaxation of an element's crystal in our DFT code (1 atoms): 9 s on 8 vCPUs (AMD EPYC).", "PBEsol relaxation of an element's crystal in our DFT code (1 atoms): 7 s on 8 vCPUs (AMD EPYC).", "RPBE relaxation of an element's crystal in our DFT code (1 atoms): 6 s on 8 vCPUs (AMD EPYC).", "searches for lower electronic states, and single points in r²SCAN, PBEsol and RPBE, in our DFT code, 3 runs (112 atoms): 28 to 33 s each on one H200."]}